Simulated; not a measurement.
{"material": "amorphous Al₆₅Ta₃₅ oxide", "nominal_atomic_percent": {"Al": 22.81, "O": 64.91, "Ta": 12.28}, "how_its_cells_were_made": "The learned potential PET-MAD-S 1.6 cooled 6 melts of about 98 atoms (starting temperature 3900 to 4300 K) at 87 to 94 K/ps, with its pressure corrected to DFT's, to 45% of their starting temperature, and then to 300 K in a few ps. VASP, in r²SCAN+rVV10 without spin, then relaxed each glass's atoms and volume at 0 K. Springs kept the hot anions from pairing. So fast a quench leaves more disorder than a real glass has, and the composition may really crystallise or unmix.", "cell": "Number 4 of 6. One cell's values scatter about the glass's.", "atoms_in_the_cell": {"Al": 24, "O": 66, "Ta": 12}, "structure": {"method": "A learned potential's quench, last relaxed in r²SCAN+rVV10 by our DFT code.", "cubic_cell_side_angstrom": 10.812, "positions_angstrom": {"Al": [[7.14, 9.19, 0.03], [5.75, 3.2, 10.03], [3.55, 2.53, 1.51], [3.53, 2.35, 8.91], [7.69, 3.82, 4.91], [5.79, 7.9, 9.01], [3.01, 4.38, 6.98], [3.86, 6.57, 4.92], [9.93, 8.35, 10.08], [1.17, 9.8, 1.11], [6.65, 5.41, 3.28], [3.99, 5.55, 9.86], [6.76, 5.87, 0.56], [4.09, 9.67, 5.69], [3.16, 7.52, 7.66], [4.34, 5.38, 2.1], [9.47, 10.51, 2.93], [8.84, 7.6, 2.18], [4.35, 3.74, 4.45], [9.19, 5.24, 9.84], [9.5, 4.64, 2.18], [5.94, 1.19, 5.43], [0.15, 2.63, 8.83], [5.57, 0.34, 8.38]], "O": [[8.48, 5.14, 0.59], [10.58, 4.21, 9.55], [8.48, 5.48, 8.24], [2.64, 10.65, 5.96], [0.64, 8.74, 5.2], [9.74, 2.88, 1.49], [5.44, 2.17, 8.63], [0.54, 1.99, 5.81], [9.73, 1.94, 7.7], [9.25, 10.56, 6.41], [5.94, 9.62, 9.38], [5.3, 10.72, 6.54], [2.27, 3.78, 5.12], [5.86, 4.96, 9.98], [8.25, 4.45, 3.34], [0.82, 4.12, 7.36], [7.36, 5.58, 5.44], [2.31, 6.73, 4.05], [1.67, 1.79, 9.15], [3.54, 4.22, 8.69], [6.17, 9.51, 1.45], [2.5, 10.54, 0.29], [2.61, 9.0, 8.37], [9.86, 1.05, 4.01], [0.37, 10.45, 8.0], [8.17, 10.68, 10.39], [9.91, 1.5, 9.97], [3.84, 6.09, 0.68], [4.34, 6.98, 8.82], [10.23, 6.65, 9.83], [3.69, 3.84, 2.75], [4.24, 9.54, 3.94], [0.01, 5.98, 5.09], [3.06, 2.52, 7.1], [7.13, 2.52, 0.09], [0.44, 7.55, 7.77], [5.97, 4.81, 1.73], [4.38, 1.99, 4.96], [0.17, 3.8, 3.38], [6.49, 0.28, 4.04], [4.94, 6.24, 3.57], [10.19, 6.38, 2.47], [8.82, 8.47, 0.63], [2.08, 6.02, 9.77], [1.78, 2.51, 1.22], [6.51, 7.61, 7.43], [9.06, 7.87, 6.2], [1.26, 8.58, 2.34], [1.93, 1.47, 3.65], [3.75, 0.47, 8.81], [0.04, 0.23, 1.83], [6.07, 3.86, 4.22], [7.48, 2.11, 5.65], [7.38, 0.59, 8.04], [2.29, 6.07, 7.17], [7.33, 6.8, 2.32], [3.92, 7.95, 6.09], [0.49, 9.35, 10.38], [9.37, 3.6, 5.61], [9.49, 8.81, 3.3], [4.2, 5.02, 5.77], [9.15, 9.04, 8.62], [8.17, 0.5, 2.07], [6.74, 7.42, 10.41], [4.15, 2.8, 10.71], [4.41, 1.13, 2.11]], "Ta": [[8.57, 1.56, 0.61], [2.43, 1.6, 5.56], [5.32, 10.49, 2.76], [0.4, 4.23, 5.33], [0.66, 7.49, 3.71], [0.81, 5.78, 8.59], [7.89, 6.6, 6.87], [10.53, 8.96, 6.84], [2.04, 10.54, 9.26], [9.4, 1.55, 5.81], [9.03, 0.21, 8.62], [0.59, 2.07, 2.5]]}}, "density": {"method": "The volume that VASP's r²SCAN+rVV10 gave after the learned potential's quench.", "known_error": "It was 4% from the measured density (root mean square) in 45 oxide glasses and dense films.", "g_per_cm3": 5.09}, "thermal_conductivity": {"method": "Calculated by the harmonic theory of Allen and Feldman, in r²SCAN+rVV10 without spin, by our plane-wave PAW DFT code. That relaxed the cell's atoms again at its volume, to 0.003 eV/Å, and found its force constants by perturbation theory, at 500 eV and Γ. They were interpolated to 4×4×4 wavevectors, with the long-ranged forces of the Born charges. A mode's diffusivity sums its couplings to the others by the heat flux, and we gave that sum's delta function a Gaussian's standard deviation of 1.3 meV, which is four spacings of the lower half of the modes. The modes have Bose–Einstein statistics, and the structure is frozen at every temperature. Anharmonicity, the long free paths of sound waves, any electrons' heat and a film's interfaces are left out.", "known_error": "It usually reads low, and it failed its check on films. For about 55 bulk oxide glasses at room temperature, it gave a median 0.8 of the measured value, and 0.65 to 1.1 for eight in ten. About a quarter of those were measured as diffusivities, which we multiplied by our own heat capacities. For 19 oxide and nitride films the median was 0.8 too, but that range was 0.5 to 1.6, and it predicted the changes between one laboratory's films no better than assuming none. In–Zn and In–Ga–Zn oxides read 0.45 to 0.75, and no oxide of Hf or Zr could be checked. Other temperatures are nearly unchecked, and the cold values can be much lower still, as Si₃N₄'s was at 100 K.", "at_300_k_w_per_m_k": 0.862, "along_x_y_and_z_at_300_k_w_per_m_k": [0.842, 0.852, 0.893], "by_temperature_w_per_m_k": {"100 K": 0.362, "150 K": 0.545, "200 K": 0.683, "250 K": 0.786, "300 K": 0.862, "400 K": 0.962, "500 K": 1.02, "600 K": 1.06}}, "dielectric_response": {"method": "Perturbation theory in r²SCAN+rVV10 by our DFT code, on a shifted 2×2×2 mesh, with the ions' part from the harmonic modes at Γ. One soft mode can dominate that part in a cell.", "known_error": "These weren't themselves checked against measurements. In 356 oxide cells both constants were a median 2% above those of a method in VASP, whose static constant erred by about 25% against measured oxides. That one was 1.6 to 1.8 times too high for five of nine films with much La or Zr, and only 0.4 to 0.6 of the four highest measured constants, those of Nb₂O₅, SrTa₂O₆, LaLuO₃ and a bismuth borate.", "electronic_dielectric_constant": 3.26, "static_dielectric_constant": 9.9, "mean_born_charges_e": {"Al": 2.97, "O": -2.0, "Ta": 5.08}}, "run_times": ["r²SCAN+rVV10 relaxation, perturbation theory with a field and Allen–Feldman sums in our DFT code (102 atoms): 419 s on 16 vCPUs (AMD EPYC)."]}